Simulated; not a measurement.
{"formula": "GdRhSi", "space_group": "Pnma", "property": "Bader charges", "method": {"name": "r²SCAN, with Bader's analysis of the density", "program": "our DFT code", "known_error": "In our tests on over 100 crystals, our DFT code's and VASP's mean charges of an element differed by 0.01 e in the median, and by about 0.3 e at most, in perchlorates, where our DFT code's match a calculation with all the electrons."}, "notes": ["A Bader charge is not an oxidation state: in a salt it's usually smaller, and in an alloy it also counts how the atoms share the space.", "Our own script averages the atoms' charges, and gives any maximum of the density on a bond between two like atoms of a non-metal or metalloid to those atoms.", "Electrons between the atoms, as in an electride, count as an atom's unless the density has a maximum there.", "The remaining notes are on the crystal's structure and ground state.", "r²SCAN can choose the wrong magnetic order in a metal."], "caution": "The crystal's structure or ground state is in some doubt; see the notes after the results.", "structure": {"cell": {"a": 7.032, "b": 4.288, "c": 7.253}, "sites": [["Gd", "4c", 0.0066, 0.25, 0.1841], ["Rh", "4c", 0.3519, 0.25, 0.9293], ["Si", "4c", 0.1988, 0.25, 0.6048]], "relaxed_in": "r²SCAN", "starting_structure": "a calculated one from the Open Quantum Materials Database"}, "values": {"mean_charges_e": {"Gd": 1.49, "Rh": -1.18, "Si": -0.31}, "mean_basin_volumes_Å3": {"Gd": 16.8, "Rh": 20.8, "Si": 17.1}}, "ground_state": {"method": "r²SCAN", "program": "our DFT code", "energy_above_hull_meV_per_atom": 16, "magnetic_order": "antiferromagnetic", "kind_of_order_is_decided_in_this_method": false}, "notes_on_the_results": {"notes": ["The remaining notes are on the crystal's structure and ground state.", "Another structure of this formula, one built by analogy with a form of GdCoSi, in space group P4/nmm, lies 7 meV per atom below the crystal.", "The magnetic order is undecided, since the lowest states are too close to rank with confidence."]}, "run_times": {"this_property": ["Our DFT code, r²SCAN single point with Bader charges (24 atoms, 216 k-points, spin-polarised): 3.6 min on 16 vCPUs (AMD EPYC)."]}}